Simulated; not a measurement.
{"formula": "Cs3AgF5", "space_group": "P4/mbm", "property": "relaxed structure and formation energy", "method": {"name": "r²SCAN", "program": "dft", "known_error": "On oxides and halides in our tests, it missed measured formation enthalpies by 0.07 eV per atom and volumes by 1% on average. Its competing phases and elements may have used any of our builds. Put on one zero, their energies agreed within 0.13 meV per atom in nine of ten, but about one magnetic run in fifty ended in another state."}, "notes": ["A learned potential took the relaxation's first steps, and DFT finished it. No distortion of lower symmetry was looked for, except any that an order of spins or orbitals brings, so the crystal may be unstable against one.", "The hull is built from a list of measured and predicted phases of these elements, in the same method. Most of those were relaxed by a learned potential and then loosely by DFT, which in a few left the potential's cell as it was.", "In our tests the cohesive energies of 22 transition metals missed by 0.4 eV per atom on average, and a compound carries its elements' errors in proportion.", "A label such as Cs1 counts that element's sites, in the structure's order.", "The formation energy is relative to bcc Cs, fcc Ag and F₂ molecules.", "Our list of phases has no other structure of this formula, so none was compared.", "r²SCAN can choose the wrong magnetic order, or give one to a crystal that really has none."], "caution": "Some of these results are doubtful; see the notes after them.", "structure": {"cell": {"a": 7.82, "c": 6.872}, "sites": [["Cs", "2a", 0, 0, 0], ["Cs", "4h", 0.1732, 0.6732, 0.5], ["Ag", "2d", 0, 0.5, 0], ["F", "2b", 0, 0, 0.5], ["F", "8k", 0.3644, 0.8644, 0.2056]], "relaxed_in": "r²SCAN", "before_relaxation": {"source": "a calculated one from the Alexandria database", "space_group": "P4/mbm", "cell": {"a": 7.996, "c": 6.997}, "sites": [["Cs", "2a", 0, 0, 0], ["Cs", "4h", 0.177, 0.677, 0.5], ["Ag", "2d", 0, 0.5, 0], ["F", "2b", 0, 0, 0.5], ["F", "8k", 0.3662, 0.8662, 0.2069]]}}, "values": {"formation_energy_eV_per_atom": -2.4, "energy_above_hull_meV_per_atom": 41, "cohesive_energy_eV_per_atom": 3.44, "band_gap_eV": 1.32, "gap_is_direct": false, "least_direct_gap_eV": 1.68, "density_g_per_cm3": 4.75, "volume_Å3_per_atom": 23.35, "magnetic_order": "ferromagnetic", "kind_of_order_is_decided_in_this_method": false, "net_moment_μB_per_formula_unit": 1.0, "dimensions_of_bonding": 3, "is_polar": false, "nearest_neighbours_Å": {"Ag–F": 2.06, "Cs–F": 2.89}, "neighbours": {"Cs1": "10 F (8 at 3.35 and 2 at 3.44 Å)", "Cs2": "8 F (2 at 2.89, 2 at 2.93 and 4 at 3.16 Å)", "Ag": "4 F at 2.06 Å [AgF₄ square, angles 87 to 93°]", "F1": "6 Cs (4 at 2.89 and 2 at 3.44 Å)", "F2": "1 Ag at 2.06 Å and 5 Cs (1 at 2.93, 2 at 3.16 and 2 at 3.35 Å)"}, "shortest_distances_of_other_pairs_Å": {"Cs–Cs": 3.83, "Cs–Ag": 3.91}, "lowest_mixture_of_other_formulas": [{"formula": "Cs2AgF4", "space_group": "Cmce", "share_of_atoms": 0.778, "formation_energy_eV_per_atom": -2.323, "structure_is_from": "the Materials Project"}, {"formula": "CsF", "space_group": "Fm-3m", "share_of_atoms": 0.222, "formation_energy_eV_per_atom": -2.856, "structure_is_from": "the Materials Project"}], "energy_above_that_mixture_meV_per_atom": 41}, "notes_on_the_results": {"notes": ["The lowest orders that were compared lie within 1 meV per magnetic atom of each other, so in this method the crystal would order only below about 10 K, if at all, unless other pairs of spins couple more strongly.", "The relaxed crystal is itself among the listed phases, one from Alexandria.", "The magnetic order is undecided, since the lowest states are too close to rank with confidence.", "The band gap runs from the top of the valence bands at Z in the majority spin to the bottom of the conduction bands at Γ in the other. The least direct gap within one spin lies at Γ.", "Without a U, the gap in r²SCAN of a compound with moments on an open d shell can be several times too narrow."]}, "run_times": {"relaxation_and_ground_state": ["The learned potential PET-MAD, first guess at the structure, which DFT may not use (18 atoms): 12 s on 4 vCPUs (AMD EPYC).", "r²SCAN single point, 6 runs (18 atoms): from 12 s (24 k-points, light settings) to 22 s (24 k-points, spin-polarised, light settings) on 4 vCPUs (Intel Xeon), summing to 1.8 min.", "r²SCAN single point, 6 runs (spin-polarised): from 5 s (36 atoms, 18 k-points, light settings) to 20 s (18 atoms, 96 k-points) on 16 vCPUs, summing to 63 s.", "r²SCAN relaxation (18 atoms, 36 k-points, spin-polarised, 5 steps): 29 s on 16 vCPUs (Intel Xeon).", "r²SCAN single point with band energies, 4 runs (18 atoms, 96 k-points, spin-polarised): from 11 s (bands at 26 k-points) to 31 s (bands at 34 k-points) on 16 vCPUs, summing to 66 s.", "Together these used 50 vCPU-minutes."]}}